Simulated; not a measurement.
{"material": "amorphous SiO₂/largely crystalline HfO₂ with an oxide layer of 50% Ag and 50% Tl", "family": "dipole layers between amorphous silica and largely crystalline hafnia", "design": {"dopant": "Ag", "codopant": "Tl", "share": 50}, "added_cations_1e14_per_cm2": {"Ag": 3.63, "Tl": 3.63}, "method": "Learned potentials made this structure. NEP89 quenched the two films, and PET-MAD relaxed them, and then, with every mass set to 25 u, melted the middle of the stack at 5000 K, held it at 3200 K for 4.5 ps, cooled it to 1400 K in 9 ps and then to 100 K, and relaxed it. r²SCAN at 500 eV (PAW, Γ point, dipole correction) then relaxed it for up to 12 steps, towards 0.12 eV/Å. Atoms tagged 0 stayed where the potentials put them, and those tagged 2 moved as one body. The undoped stacks' and crystalline oxides' values were calculated beforehand in the DFT code, with the same PAW files. A threshold shift is the vacuum step of a blank, which is the same stack with a layer of HfO₂, less this stack's.", "check_against_measurements": "This method missed its check: for six elements, differences between mean shifts were 0.32 V off, where 0.25 was allowed and predicting no change gives 0.44. That supports a large change's direction, and not its size. The other quantities are unchecked. No measured shift was compared for Ag. No measured shift was compared for Tl.", "limits": "There is no silicon channel, gate metal or fixed charge, and the layer was put at the interface by hand. The potentials have no explicit long-range electrostatics. PET-MAD's energies favour large dipoles more than r²SCAN's do, so it probably exaggerates differences between layers. The slab's free faces can set its gap. The melt's height is fixed by an assumed volume for each oxide, which the added thickness mostly repeats.", "note": "This is one small glass. Its step scatters from glass to glass by 0.6 to 1.2 V, depending on the layer, so only the mean of many is a prediction. A state's shares are as the DFT code divides it among the atoms, and another division would give other shares.", "zero_of_the_shifts": "The blank only adds HfO₂ to HfO₂, which should shift nothing, yet its vacuum step lies 0.26 ± 0.05 V from that of the stack with no layer, for an unknown cause. So the zero of these shifts is unsure by about that much, and those from the blank were mostly more negative than the measured ones.", "threshold_shift_of_all_cells_V": {"mean": -0.949, "standard_error": 0.081, "cells": 123, "mean_from_the_stack_with_no_layer": -0.672}, "r2SCAN": {"vacuum_step_hafnia_less_silica_eV": -0.28, "slab_gap_eV": 2.967, "highest_filled_state_shares": {"Si": 0.01, "O": 0.46, "Hf": 0.02, "Ag": 0.45, "Tl": 0.07}, "lowest_empty_state_shares": {"Si": 0.01, "O": 0.3, "Hf": 0.04, "Ag": 0.27, "Tl": 0.38}, "threshold_shift_V": -1.741, "largest_force_left_eV_per_angstrom": 0.658, "dopants": {"Ag": {"effective_coordination_number": 2.63, "oxygen_bond_angstrom": 2.244, "share_of_its_oxygens_on_Si": 0.67, "share_of_its_oxygens_on_Hf": 0.44}, "Tl": {"effective_coordination_number": 2.72, "oxygen_bond_angstrom": 2.539, "share_of_its_oxygens_on_Si": 0.64, "share_of_its_oxygens_on_Hf": 0.55}}, "Si_O_Si_bridges": 44, "oxygens_on_one_Si": 8, "O_O_bonds": 0}, "structure_from_the_learned_potentials": {"cell_angstrom": [10.5, 10.5, 29.0], "elements": "Si O O Si O O Si O O O O O O O O O O O Si Si O Si O O O O Si Si O O Si O O Si Si O Si O Si Si O O O O Si Si O O O O O O O Si Si O O O Si Si Si O O Si O O O Si O O O Si O Hf Hf O Hf O O O Hf O O Hf O O O O O O Hf Hf Hf O O O O Hf O Hf Hf O O Hf Hf O O Hf O Hf Hf O Hf O Hf O Hf O O O O O Hf O O Hf O O O Hf O O O O O O O O O O O Hf O Hf O Ag Ag Ag Ag Tl O Tl Tl Tl O O", "tags": "110110010111001001101111011001000100010100000111100100100011011010001010111222122112212221121211222211121221122221121111221122121121211221221112111111111111", "positions_angstrom": [[4.196, 9.815, 11.659], [3.428, 6.674, 9.963], [6.627, 9.704, 5.564], [8.968, 1.246, 14.074], [4.627, 7.812, 16.315], [6.718, 4.893, 7.757], [4.509, 2.993, 8.471], [5.86, 2.984, 9.389], [7.6, 8.615, 7.855], [10.158, 0.928, 12.877], [6.516, 6.124, 12.649], [7.017, 7.599, 10.381], [5.556, 5.339, 5.42], [1.045, 4.351, 6.081], [4.316, 9.879, 10.034], [8.348, 3.036, 8.421], [1.243, 9.675, 5.694], [7.724, 4.672, 10.271], [9.1, 5.562, 10.26], [0.204, 8.68, 6.471], [3.293, 8.48, 11.915], [6.903, 9.48, 13.41], [3.558, 0.678, 12.215], [1.146, 7.884, 10.358], [4.457, 6.346, 7.54], [7.631, 0.409, 13.571], [2.465, 7.28, 11.144], [7.862, 9.688, 6.64], [9.864, 2.401, 6.384], [10.396, 4.626, 10.237], [4.021, 10.445, 8.58], [7.293, 3.114, 5.972], [2.915, 6.08, 5.447], [0.3, 3.098, 9.92], [3.371, 5.82, 8.603], [4.822, 3.277, 6.891], [7.117, 3.914, 9.001], [9.162, 8.99, 10.01], [1.555, 5.878, 6.337], [7.499, 7.12, 11.897], [3.652, 4.265, 9.02], [3.831, 10.454, 5.46], [1.917, 5.953, 7.918], [3.85, 1.557, 8.67], [6.113, 4.17, 6.419], [0.175, 1.179, 11.364], [8.991, 6.593, 9.005], [7.0, 8.482, 17.47], [5.637, 9.571, 12.392], [1.891, 1.73, 6.313], [5.171, 9.845, 7.598], [1.31, 2.435, 11.092], [8.015, 0.734, 7.129], [0.844, 2.901, 6.817], [5.848, 8.901, 16.332], [9.223, 9.119, 5.962], [2.683, 10.059, 7.745], [0.941, 3.118, 8.431], [0.258, 9.062, 9.709], [8.129, 7.989, 9.247], [2.395, 0.167, 6.258], [2.06, 6.216, 12.25], [7.951, 8.429, 12.749], [8.362, 2.306, 6.95], [0.733, 10.393, 10.539], [4.749, 7.971, 5.541], [0.517, 7.113, 6.079], [4.431, 6.442, 5.926], [8.999, 6.39, 11.661], [0.293, 8.938, 8.078], [9.648, 1.99, 10.349], [5.069, 9.499, 5.999], [9.852, 9.1, 17.872], [6.456, 2.065, 19.404], [9.12, 0.564, 17.954], [3.671, 9.102, 21.76], [4.789, 7.353, 22.049], [6.154, 0.35, 23.522], [2.287, 3.857, 19.849], [3.67, 5.607, 21.761], [4.786, 0.352, 22.047], [10.202, 5.651, 17.972], [9.345, 0.661, 15.573], [7.452, 9.096, 23.15], [3.671, 2.104, 21.759], [10.234, 7.364, 19.862], [8.922, 5.599, 21.761], [6.198, 2.096, 21.563], [8.596, 0.346, 23.572], [7.754, 5.556, 17.88], [8.867, 7.287, 18.281], [2.204, 9.1, 23.154], [1.159, 5.625, 19.441], [3.347, 3.854, 23.573], [2.501, 5.492, 17.881], [5.063, 3.841, 19.958], [8.596, 3.845, 23.571], [4.786, 3.855, 22.047], [8.601, 7.348, 23.578], [7.449, 2.095, 23.148], [3.858, 0.54, 17.89], [7.554, 0.2, 19.2], [4.416, 9.138, 18.494], [2.201, 2.102, 23.149], [3.706, 7.229, 18.16], [0.905, 3.853, 23.523], [8.923, 9.096, 21.76], [1.093, 8.991, 19.305], [4.992, 5.499, 17.972], [10.04, 7.348, 22.052], [10.036, 3.847, 22.048], [0.952, 9.091, 21.57], [7.451, 5.597, 23.15], [1.963, 8.325, 17.594], [6.195, 9.094, 19.443], [3.353, 7.355, 23.58], [1.218, 2.062, 19.418], [7.55, 7.404, 19.732], [5.074, 2.286, 17.926], [5.125, 0.491, 19.906], [6.2, 9.094, 21.566], [6.159, 7.348, 23.523], [3.713, 3.9, 18.424], [2.578, 2.295, 17.865], [6.155, 3.851, 23.521], [2.201, 5.603, 23.153], [2.25, 0.216, 19.265], [0.948, 2.096, 21.565], [7.573, 3.828, 19.754], [8.989, 3.922, 18.336], [6.199, 5.598, 21.565], [10.252, 0.418, 19.763], [0.949, 5.596, 21.567], [10.273, 3.858, 19.907], [10.337, 2.242, 17.9], [3.347, 0.354, 23.572], [8.921, 2.095, 21.757], [2.299, 7.328, 19.783], [0.91, 7.347, 23.528], [0.905, 0.352, 23.522], [7.826, 2.257, 17.745], [6.379, 5.589, 19.443], [5.048, 7.23, 19.884], [10.037, 0.347, 22.048], [2.834, 0.135, 16.195], [3.331, 0.519, 14.26], [0.309, 7.176, 13.205], [7.539, 4.349, 13.301], [0.944, 1.046, 15.93], [4.377, 6.372, 14.055], [6.478, 8.834, 14.818], [6.198, 2.262, 15.564], [1.419, 8.615, 15.484], [3.593, 3.164, 12.01], [8.633, 2.793, 14.15], [5.513, 10.474, 16.61]]}, "structure_after_r2SCAN": {"cell_angstrom": [10.5, 10.5, 29.0], "elements": "Si O O Si O O Si O O O O O O O O O O O Si Si O Si O O O O Si Si O O Si O O Si Si O Si O Si Si O O O O Si Si O O O O O O O Si Si O O O Si Si Si O O Si O O O Si O O O Si O Hf Hf O Hf O O O Hf O O Hf O O O O O O Hf Hf Hf O O O O Hf O Hf Hf O O Hf Hf O O Hf O Hf Hf O Hf O Hf O Hf O O O O O Hf O O Hf O O O Hf O O O O O O O O O O O Hf O Hf O Ag Ag Ag Ag Tl O Tl Tl Tl O O", "tags": "110110010111001001101111011001000100010100000111100100100011011010001010111222122112212221121211222211121221122221121111221122121121211221221112111111111111", "positions_angstrom": [[4.065, 9.861, 11.55], [3.436, 6.682, 9.953], [6.627, 9.704, 5.564], [8.916, 1.362, 13.835], [4.094, 8.258, 15.705], [6.718, 4.893, 7.757], [4.509, 2.993, 8.471], [5.866, 2.98, 9.371], [7.6, 8.615, 7.855], [10.136, 0.853, 12.751], [6.609, 6.295, 12.789], [7.014, 7.622, 10.38], [5.556, 5.339, 5.42], [1.045, 4.351, 6.081], [4.184, 9.719, 9.946], [8.348, 3.036, 8.421], [1.243, 9.675, 5.694], [7.697, 4.691, 10.278], [9.059, 5.601, 10.283], [0.204, 8.68, 6.471], [3.26, 8.476, 11.943], [6.819, 9.797, 13.098], [3.354, 0.736, 11.922], [1.134, 7.866, 10.378], [4.457, 6.346, 7.54], [7.522, 0.763, 13.176], [2.473, 7.269, 11.142], [7.862, 9.688, 6.64], [9.864, 2.401, 6.384], [10.339, 4.636, 10.232], [4.021, 10.445, 8.58], [7.293, 3.114, 5.972], [2.915, 6.08, 5.447], [0.242, 3.116, 9.891], [3.371, 5.82, 8.603], [4.822, 3.277, 6.891], [7.117, 3.914, 9.001], [9.175, 9.004, 9.997], [1.555, 5.878, 6.337], [7.524, 7.263, 11.923], [3.652, 4.265, 9.02], [3.831, 10.454, 5.46], [1.917, 5.953, 7.918], [3.85, 1.557, 8.67], [6.113, 4.17, 6.419], [0.196, 1.164, 11.269], [8.977, 6.607, 9.006], [6.382, 8.992, 16.998], [5.599, 9.803, 12.059], [1.891, 1.73, 6.313], [5.171, 9.845, 7.598], [1.25, 2.482, 11.067], [8.015, 0.734, 7.129], [0.844, 2.901, 6.817], [5.293, 9.365, 15.802], [9.223, 9.119, 5.962], [2.683, 10.059, 7.745], [0.941, 3.118, 8.431], [0.271, 9.046, 9.701], [8.126, 8.006, 9.252], [2.395, 0.167, 6.258], [2.08, 6.121, 12.178], [7.905, 8.682, 12.625], [8.362, 2.306, 6.95], [0.783, 10.401, 10.449], [4.749, 7.971, 5.541], [0.517, 7.113, 6.079], [4.431, 6.442, 5.926], [9.0, 6.476, 11.661], [0.293, 8.938, 8.078], [9.637, 1.948, 10.266], [5.069, 9.499, 5.999], [9.259, 9.506, 17.401], [5.813, 2.508, 18.8], [8.551, 0.986, 17.382], [3.049, 9.561, 21.163], [4.166, 7.812, 21.452], [5.531, 0.81, 22.925], [1.683, 4.324, 19.256], [3.047, 6.066, 21.164], [4.164, 0.811, 21.45], [9.584, 6.095, 17.381], [8.99, 0.72, 15.326], [6.83, 9.555, 22.553], [3.049, 2.563, 21.162], [9.642, 7.783, 19.292], [8.299, 6.058, 21.164], [5.575, 2.555, 20.966], [7.974, 0.805, 22.975], [7.127, 6.017, 17.278], [8.256, 7.731, 17.748], [1.581, 9.56, 22.557], [0.544, 6.085, 18.858], [2.725, 4.313, 22.976], [1.88, 5.973, 17.286], [4.445, 4.294, 19.34], [7.974, 4.304, 22.974], [4.164, 4.314, 21.45], [7.978, 7.807, 22.981], [6.826, 2.555, 22.551], [3.159, 0.994, 17.233], [6.92, 0.673, 18.611], [3.825, 9.623, 17.851], [1.578, 2.562, 22.552], [3.083, 7.709, 17.599], [0.282, 4.312, 22.926], [8.3, 9.555, 21.163], [0.481, 9.46, 18.749], [4.383, 5.967, 17.352], [9.418, 7.807, 21.455], [9.414, 4.307, 21.451], [0.329, 9.55, 20.973], [6.829, 6.056, 22.553], [1.387, 8.833, 17.047], [5.567, 9.579, 18.881], [2.73, 7.814, 22.983], [0.598, 2.537, 18.835], [6.935, 7.834, 19.185], [4.43, 2.726, 17.279], [4.492, 0.958, 19.304], [5.577, 9.553, 20.969], [5.537, 7.807, 22.926], [3.091, 4.376, 17.823], [1.919, 2.817, 17.225], [5.532, 4.31, 22.924], [1.578, 6.062, 22.556], [1.644, 0.709, 18.682], [0.325, 2.555, 20.968], [6.948, 4.271, 19.136], [8.371, 4.37, 17.746], [5.576, 6.057, 20.968], [9.66, 0.88, 19.187], [0.326, 6.056, 20.97], [9.657, 4.318, 19.307], [9.721, 2.697, 17.32], [2.724, 0.813, 22.975], [8.298, 2.554, 21.16], [1.701, 7.78, 19.208], [0.287, 7.806, 22.931], [0.283, 0.812, 22.926], [7.21, 2.688, 17.117], [5.763, 6.048, 18.845], [4.427, 7.702, 19.272], [9.414, 0.806, 21.451], [1.897, 0.713, 15.69], [2.725, 0.894, 13.842], [0.383, 7.2, 13.198], [7.701, 4.532, 13.427], [0.524, 2.577, 15.238], [4.439, 6.35, 14.195], [6.236, 9.255, 14.481], [5.748, 2.596, 15.06], [0.725, 9.206, 14.981], [3.295, 3.682, 12.048], [9.078, 2.977, 13.92], [4.804, 10.921, 15.911]]}, "run_times": ["melt and quench of 2 cells with the learned potential PET-MAD, 64 runs (156 atoms): 1,989 to 6,281 s each on 4 vCPUs (AMD EPYC, Intel Xeon).", "r²SCAN relaxation, 124 runs (156 atoms): 122 to 889 s each on 16 vCPUs (AMD EPYC, Intel Xeon).", "HSE06 single point, 4 runs (156 atoms): 450 to 810 s each on 16 vCPUs (AMD EPYC, Intel Xeon)."]}